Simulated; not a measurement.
{"property": "capture of carriers at a defect's level", "host": "Hf₀.₅Zr₀.₅O₂ in hafnia's polar orthorhombic form, with Hf and Zr in alternate (001) planes", "formula": "HfZrO4", "space_group": "Pc", "defect": "La on a site of Zr next to Y on a site of Zr", "symbol": "La_Zr–Y_Zr", "level": "(+2/+1)", "series": ["Capture at the levels of La_Zr–Y_Zr in Hf₀.₅Zr₀.₅O₂ in hafnia's polar orthorhombic form, with Hf and Zr in alternate (001) planes", "Capture at the (+2/+1) level of La_Zr in Hf₀.₅Zr₀.₅O₂ in hafnia's polar orthorhombic form, with Hf and Zr in alternate (001) planes, alone and with a neighbouring defect", "Capture at the (+2/+1) level of Y_Zr in Hf₀.₅Zr₀.₅O₂ in hafnia's polar orthorhombic form, with Hf and Zr in alternate (001) planes, alone and with a neighbouring defect"], "method": "Every value is calculated by DFT, and not measured, in our plane-wave PAW DFT code. Each is under its method's name: the screened hybrid HSE06; DD-r²SCAN, which is r²SCAN with a share of 1/ε∞ = 0.205 of unscreened exact exchange; the middle-range hybrid HISS; or plain r²SCAN, whose gap is too narrow. The cell has 144 sites, on r²SCAN's lattice, with one mean-value k-point and smooth cutoffs centred on 510 eV (HSE06 and HISS) and 540 eV (DD-r²SCAN and r²SCAN). Each charge's start came from a search of many sites, shapes and spins in r²SCAN and HSE06, on an earlier build. HSE06 relaxed those starts. To find two states that a downhill path joins, one charge's structure is then given the other charge and relaxed. Each method relaxed both states at those spins, and followed each along the line through the minima, with closed shells kept unpolarised. Lower electronic states were searched for at both minima's structures, and not at the other points. The points take a looser SCF tolerance than the default, which moved a test's energy by under 0.2 meV. Where the carrier leaves its orbital on the defect, the difference of the two curves is extended as a straight line. Levels have Kumagai and Oba's correction (Phys. Rev. B 89, 195205), and count from that method's own band edges. The ions beyond the cell are added, as a second vibration that a point charge displaces, to the relaxation energies, Huang–Rhys factors, light, barriers and cross-sections. Cross-sections follow Alkauskas, Yan and Van de Walle (Phys. Rev. B 90, 075202), on each method's anharmonic curves. All take HSE06's electron–phonon coupling with the bands within 26 meV of the edge, uncorrected for the cell's charge, and a point charge's Sommerfeld factor at HSE06's harmonic mean mass. That analysis is by our own code. There is no spin–orbit coupling, dispersion term, vibrational entropy or narrowing of the gap by vibrations.", "lab_check": {"result": "This kind missed most of the marks that were set before it was compared with measurements. Only its levels passed. The figures are HSE06's, mostly for Si, Ge and GaN, and no gate oxide or silicon nitride was checked.", "levels": "Passed in HSE06 and DD-r²SCAN, and missed in the other two. 55 of 57 were found, and missed by 0.13 eV on average (10% of the gap), and by up to 0.67. DD-r²SCAN's missed by 0.13, HISS's by 0.18 and r²SCAN's by 0.28. Differences within a host missed by 0.14 eV, which is 90% of their mean size, though those over 0.2 eV had the right sign in 93% of pairs. The only three in oxides (Ga₂O₃ and ZnO) were all about 0.4 eV too shallow (34 to 71% of their depth). HSE06's gaps of GaN and AlN are 8% too narrow, and the other hybrids' 5 to 16% too wide. Oxides' gaps may be further off.", "relaxation_energies": "Missed. 20 were too large by 0.17 eV on average (53% of the measured mean), as an offset and not a factor, and the other hybrids' were larger still. In GaN about 0.07 eV of that comes from how the measured ones are defined. Changes within a host were good to 28%, and those over 0.1 eV had the right sign in 96% of pairs. Ten phonon energies were 37% too low, largely as they leave out the ions beyond the cell.", "light": "Missed. All 16 energies were too low, by 0.45 eV on average (17%; DD-r²SCAN's missed by 12% and HISS's by 11%) and by up to 1.3 in ZnO, though changes over 0.2 eV within a host all had the right sign. Ten widths in GaN were within 11% on average, but their order was unreliable.", "cross_sections": "Missed badly. 30 of 44 got a value. The 16 that release under three times their relaxation energy were off by a median factor of 10, and by up to 10⁵. The other 14 were off by a median factor of about 6,000, and by up to 10¹⁰ or more, nearly all too low, as were all 7 at attractive centres.", "barriers": "Missed. The cross-sections' own had a value for only 11, which missed by 0.02 eV on average, or as much as their size. Of the 16 classical barriers on the curves, 8 were under 0.1 eV, and the rest were 0.12 to 2.3 eV. So a high barrier or a small cross-section here doesn't show that the real capture is slow."}, "known_error": "A random sample, of 69 levels of 25 defects, was repeated in HSE06 in a cell about twice as large, at one k-point. In gaps over 2 eV the levels moved by 0.3% of the gap on average, the relaxation energies by 1.5% of their mean and the barriers by 5% of theirs. In narrower gaps those were 1.3%, 7% and 27%, the last mostly in a few cases. Cross-sections typically moved under twofold, but at worst by over 10⁵ (in Ge). By the later, fuller set of those repeats, about one in nine distances between the minima, and one in seven Huang–Rhys factors, moved by 10% or more. Searching 26 crossings in all coordinates changed their barriers by about 20% of their mean, and lowered 5 by over 0.1 eV. In a small cell, VASP's HSE06 repeated 172 sums of the two relaxation energies to 0.3% of their mean in the wider gaps, and to 0.5% in the narrower. In one more it ended in another electronic state, and was 55% higher. A barrier that rests on an extended curve is rough. Searching 61 defects again, with three times the random moves, found a lower state at 7 of their 183 stable charges (4%).", "definitions": "Q is the mass-weighted distance along the straight line from the higher charge's minimum (x = 0) to the lower's (x = 1). A charge's relaxation energy is its energy at the other's structure above its own minimum. Its phonon energy is from the cell's curvature along Q about that minimum, and its Huang–Rhys factor counts the phonons in its relaxation. A barrier on the curves is the least classical energy at which the two states meet, with the carrier at its band's edge. Tunnelling or a crossing off the line can make a real activation energy far lower, and a repulsive centre's field adds to it. Marcus's is (released − λ)²/4λ, for the mean relaxation energy λ, where the two are within twofold. A capture is inverted if it releases more than the final charge's relaxation energy. Light's energies are vertical ones, between the level and that band's edge. They're given where they lie in the gap and both charges keep the carrier on the defect, and don't show that it glows. A width is at half height, for a Gaussian. It takes one vibration along the line for all those in the cell, and so is narrower than they would give wherever soft and stiff ones both take part. A cross-section is for direct capture by many phonons alone, into one final structure, and is the coefficient over √(3kT/m), with the density-of-states mass. It leaves out capture through excited or hydrogen-like states, other vibrations, Auger capture and light, so a real one can be far larger. The carrier is taken to be in its band, though many oxides trap holes by themselves. A host's atom between the sites, with an empty site beside it, has sometimes just swung aside by about 1 Å, with its bonds whole. A small v is a vacancy.", "notes_with_values_in_HSE06_unless_they_name_another_method": ["In this host HSE06 traps a hole with no defect, about 0.35 eV from its band's edge. So a defect binds one only by as much as its level is deeper than that.", "Some of these results are doubtful; see the notes after them."], "band_gap_eV": {"HSE06": 5.62, "DD-r²SCAN": 6.33, "HISS": 6.49, "r²SCAN": 4.47}, "level_above_valence_band_eV": {"HSE06": 0.47, "DD-r²SCAN": 0.82, "HISS": 0.88, "r²SCAN": -0.12}, "distance_between_the_minima_u½Å": {"HSE06": 2.76, "DD-r²SCAN": 2.76, "HISS": 2.81, "r²SCAN": 2.34}, "longest_move_of_an_atom_Å": {"HSE06": 0.17, "DD-r²SCAN": 0.18, "HISS": 0.19, "r²SCAN": 0.14}, "part_of_each_relaxation_energy_from_ions_beyond_the_cell_eV": 0.29, "states": [{"charge": 2, "net_spin_μB": 2, "structure_in_HSE06": "One La lies on a 7-fold site of Zr, with 8 O at 2.26 to 2.99 Å. One Y lies on a 7-fold site of Zr, with 8 O at 2.12 to 2.89 Å. Those two atoms are 3.85 Å apart. Of the host's other atoms, these have drawn together: O–O from 2.73 to 1.46 Å.", "relaxation_is_a_rough_one_from_an_extended_curve_in": "HSE06, DD-r²SCAN and r²SCAN", "relaxation_energy_eV": {"HSE06": 1.05, "DD-r²SCAN": 1.13, "HISS": 1.25, "r²SCAN": 0.71}, "phonon_energy_meV": {"HSE06": 32, "DD-r²SCAN": 33, "HISS": 35, "r²SCAN": 25}, "Huang_Rhys_factor": {"HSE06": 27.0, "DD-r²SCAN": 29.0, "HISS": 31.0, "r²SCAN": 20.0}}, {"charge": 1, "net_spin_μB": 1, "structure_in_HSE06": "One La lies on a 7-fold site of Zr, with 8 O at 2.20 to 2.99 Å. One Y lies on a 7-fold site of Zr, with 8 O at 2.11 to 2.88 Å. Those two atoms are 3.85 Å apart. Of the host's other atoms, these have drawn together: O–O from 2.73 to 1.46 Å.", "relaxation_energy_eV": {"HSE06": 1.51, "DD-r²SCAN": 1.55, "HISS": 1.67, "r²SCAN": 0.94}, "phonon_energy_meV": {"HSE06": 36, "DD-r²SCAN": 37, "HISS": 38, "r²SCAN": 35}, "Huang_Rhys_factor": {"HSE06": 37.0, "DD-r²SCAN": 38.0, "HISS": 40.0, "r²SCAN": 22.0}}], "electron_capture": {"reaction": "La_Zr–Y_Zr(+2) + e⁻ → La_Zr–Y_Zr(+1)", "centre": "attractive", "energy_released_eV": {"HSE06": 5.15, "DD-r²SCAN": 5.51, "HISS": 5.61, "r²SCAN": 4.58}, "barrier_rests_on_an_extended_curve_in": "HSE06, DD-r²SCAN, HISS and r²SCAN", "barrier_on_the_curves_eV": {"r²SCAN": "over 2.5"}, "Marcus's_barrier_eV": {"HSE06": "over 2.5", "DD-r²SCAN": "over 2.5", "HISS": "over 2.5", "r²SCAN": "over 2.5"}, "emitted_light_eV": {"HSE06": 3.65, "DD-r²SCAN": 3.96, "HISS": 3.94, "r²SCAN": 3.65}, "its_width_at_0_K_eV": {"HSE06": 0.65, "DD-r²SCAN": 0.66, "HISS": 0.69, "r²SCAN": 0.45}, "doubts_on_the_cross_section": "In HSE06 the capture releases over three times its relaxation energy, where one vibration gives far too little, and other routes usually take over. An attractive centre often captures much faster through its hydrogen-like states.", "direct_multiphonon_cross_section_at_300_K_cm²": {"HSE06": "under 1e-24", "DD-r²SCAN": "under 1e-24", "HISS": "under 1e-24", "r²SCAN": "under 1e-24"}, "in_HSE06": {"coupling_eV_per_u½Å": 0.013, "coupling_taken_at": "La_Zr–Y_Zr(+2)", "Sommerfeld_factor_at_300_K": 18.0}}, "hole_capture": {"reaction": "La_Zr–Y_Zr(+1) + h⁺ → La_Zr–Y_Zr(+2)", "centre": "repulsive", "energy_released_eV": {"HSE06": 0.47, "DD-r²SCAN": 0.82, "HISS": 0.88, "r²SCAN": -0.12}, "barrier_rests_on_an_extended_curve_in": "DD-r²SCAN and r²SCAN", "barrier_on_the_curves_eV": {"DD-r²SCAN": 0.03, "HISS": 0.04}, "Marcus's_barrier_eV": {"HSE06": 0.13, "DD-r²SCAN": 0.05, "HISS": 0.06, "r²SCAN": 0.27}, "absorbed_light_that_frees_the_carrier_eV": {"HSE06": 1.97, "DD-r²SCAN": 2.38, "HISS": 2.55, "r²SCAN": 0.82}, "direct_multiphonon_cross_section_at_300_K_cm²": {"HSE06": 3.5e-18, "DD-r²SCAN": 5.5e-17, "HISS": 3.8e-17, "r²SCAN": 3.6e-21}, "its_range_among_the_hybrids_in_decades": 1.2, "in_HSE06": {"coupling_eV_per_u½Å": 0.018, "coupling_taken_at": "La_Zr–Y_Zr(+2)", "Sommerfeld_factor_at_300_K": 0.016, "coefficient_at_300_K_cm³_per_s": 2.6e-11, "cross_section_cm²": {"150 K": 3.2e-19, "450 K": 1.2e-17}, "its_activation_energy_near_300_K_eV": 0.09}}, "agreement_between_methods": {"the_level_lies": {"in the gap's lower half": "HSE06, DD-r²SCAN and HISS", "outside the gap": "r²SCAN"}, "the_lower_barrier_on_the_curves_is": {"the hole's": "HSE06, DD-r²SCAN, HISS and r²SCAN"}, "the_electron's_capture_is": {"inverted": "HSE06, DD-r²SCAN, HISS and r²SCAN"}, "the_hole's_capture_is": {"not inverted": "HSE06, DD-r²SCAN, HISS and r²SCAN"}, "range_of_λ_among_the_hybrids_as_percent_of_its_mean": 14}, "atoms_in_HSE06": {"orbital_that_takes_the_carrier": "By Löwdin's projections at x = 0.5 and one k-point, which can make like atoms differ, it has 43% on O7 (mostly p), 28% on O14 (mostly p) and 6% on La1 (mostly p), and 11% on the half of the atoms that is furthest from the defect.", "bonds_and_near_distances_that_change_most_Å_from_+2_to_+1": ["O7–O14 2.09 → 2.40", "Hf2–O14 2.189 → 2.062", "O7–La1 2.302 → 2.199", "O13–Hf1 2.147 → 2.229", "Zr1–O15 2.044 → 2.122", "Hf1–O7 2.100 → 2.028", "Zr1–O7 2.151 → 2.085"], "columns": "atom | place at x = 0, in Å from the defect's middle | move to x = 1, in Å | moments at x = 0 and 1, in μB | Bader charges likewise", "nearest_atoms": ["La1 | 1.32 1.41 -0.04 | -0.01 0.03 0.00 | 0.05 0.00 | 2.21 2.19", "Y1 | -1.32 -1.41 0.04 | 0.01 0.01 0.01 | 0.01 0.01 | 2.25 2.25", "O2 | -1.39 0.50 -0.94 | 0.00 0.00 -0.01 | 0.00 0.00 | -0.75 -0.75", "O3 | -2.69 -2.60 1.28 | 0.01 0.01 0.00 | 0.00 0.00 | -1.39 -1.39", "O4 | -2.53 -2.58 -1.39 | 0.01 0.00 0.00 | 0.00 0.00 | -1.41 -1.41", "O5 | 2.71 2.60 1.28 | 0.01 0.02 0.02 | 0.00 0.00 | -1.37 -1.37", "O6 | 0.23 -2.27 -1.39 | 0.00 0.00 0.02 | 0.00 0.00 | -1.39 -1.39", "O7 | 2.08 -0.62 -0.82 | -0.01 0.17 -0.04 | 0.50 0.00 | -1.04 -1.36", "O8 | -2.79 0.09 -0.91 | 0.00 0.00 0.00 | 0.00 0.00 | -0.77 -0.77", "O9 | 0.04 2.86 -1.41 | -0.01 0.03 -0.01 | 0.00 0.00 | -1.39 -1.40", "O10 | 0.33 0.24 1.77 | -0.02 0.00 0.01 | 0.09 0.10 | -1.35 -1.35", "O11 | -0.01 2.91 1.27 | -0.03 0.04 0.03 | 0.02 0.00 | -1.37 -1.38", "O12 | 2.91 2.58 -1.40 | 0.02 0.03 0.00 | 0.00 0.00 | -1.37 -1.37", "Zr1 | 3.98 -1.21 0.00 | -0.13 -0.04 -0.11 | 0.00 0.00 | 2.75 2.74", "Hf1 | 1.52 -1.25 -2.74 | 0.05 0.01 0.09 | 0.00 0.00 | 2.76 2.76", "O13 | -0.03 -2.19 -3.90 | 0.00 -0.01 0.02 | 0.00 0.00 | -1.39 -1.39", "O14 | 2.83 -2.52 -1.29 | 0.01 -0.16 -0.06 | 0.36 0.00 | -1.15 -1.37", "O15 | 5.27 -2.19 1.24 | -0.03 0.03 -0.04 | 0.00 0.00 | -1.38 -1.39", "Hf2 | 4.24 -3.54 -2.63 | -0.02 -0.01 0.00 | 0.02 0.00 | 2.78 2.78"]}, "curves_in_HSE06": {"columns": "x | Q in u½Å | the cell's energy in eV above its own minimum, of La_Zr–Y_Zr(+2) | of La_Zr–Y_Zr(+1). Brackets mark a point that the curve leaves out, as one charge's electrons are changing their state there or before it, and a dash one that wasn't obtained.", "points": ["-1.48 | -4.08 | 2.620 | –", "-1.12 | -3.09 | 1.422 | –", "-0.76 | -2.11 | 0.621 | –", "-0.40 | -1.11 | 0.162 | (1.407)", "0.00 | 0.00 | 0.000 | 1.219", "0.25 | 0.69 | 0.056 | 0.679", "0.50 | 1.38 | 0.211 | 0.299", "0.75 | 2.07 | 0.438 | 0.074", "1.00 | 2.76 | (0.665) | 0.000", "1.34 | 3.71 | (0.808) | 0.138", "1.71 | 4.73 | – | 0.600", "2.09 | 5.78 | – | 1.401", "2.49 | 6.87 | – | 2.602"]}, "host_crystal": {"primitive_cell_Å": ["0.0000 5.0511 0.0000", "-0.0077 0.0000 5.0781", "5.2654 0.0000 -0.0080"], "supercell_matrix": [[-2, 1, -1], [1, -2, -1], [-1, -2, 1]], "nearest_image_Å": 12.5, "means_over_directions_in_r²SCAN": {"optical_permittivity": 4.88, "static_permittivity": 23.6, "mean_longitudinal_optical_phonon_meV": 83}, "masses_of_one_band_and_valley_in_HSE06": {"electron": {"density_of_states": 1.8, "harmonic_mean": 1.8}, "hole": {"density_of_states": 2.5, "harmonic_mean": 1.7}}}, "notes_on_the_results": {"notes_with_values_in_HSE06_unless_they_name_another_method": ["In r²SCAN the level lies outside the gap, so one of the two charges would give up its carrier to a band.", "With no defect, this host traps two holes in HSE06 as an O–O bond, and this level is little deeper than that, if at all. "]}, "run_times": ["HSE06 relaxation and search for lower electronic states in our DFT code, 3 runs (144 atoms): 34 to 53 s each on one H100.", "HSE06 in our DFT code: both charges' relaxations, the points of both curves, and the searches for lower electronic states (144 atoms): 289 s on one H100.", "HSE06 relaxation of the perfect supercell, and band edges in the primitive cell, in our DFT code (144 atoms): 24 s on one H200.", "HSE06 electron–phonon couplings with the band edges in our DFT code (144 atoms): 121 s on one H100.", "DD-r²SCAN in our DFT code: both charges' relaxations, the points of both curves, and the searches for lower electronic states (144 atoms): 328 s on one H100.", "DD-r²SCAN relaxation of the perfect supercell, and band edges in the primitive cell, in our DFT code (144 atoms): 24 s on one H200.", "HISS in our DFT code: both charges' relaxations, the points of both curves, and the searches for lower electronic states (144 atoms): 317 s on one H100.", "HISS relaxation of the perfect supercell, and band edges in the primitive cell, in our DFT code (144 atoms): 34 s on one H200.", "r²SCAN in our DFT code: both charges' relaxations, the points of both curves, and the searches for lower electronic states (144 atoms): 1,821 s on 32 vCPUs (Intel Xeon Platinum 8488C).", "r²SCAN relaxation of the perfect supercell, and band edges in the primitive cell, in our DFT code (144 atoms): 17 s on 32 vCPUs (AMD EPYC)."]}